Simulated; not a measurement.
{"formula": "Dy3CuGeSe7", "space_group": "P6_3", "property": "point defect", "of": {"defect": "Cu on Dy's site"}, "method": {"name": "HSE06 supercell at one k-point, with the atoms held where r²SCAN left them after a search in PBEsol, and corrected for its size", "program": "VASP 6.6.1, with our DFT code for the band gap and the permittivities, and pydefect 0.10.1 for the correction", "known_error": "This sort of defect wasn't checked systematically, but donors' levels deeper than 0.1 eV were 0.3 eV from measured ones on average, and anion vacancies' 0.5 eV; it binds localised holes less deeply than our study in r²SCAN, by up to 2 eV in the widest gaps."}, "notes": ["Charges from 0 to −4 were calculated, in a supercell of 48 atoms whose images lie 10.2 Å apart. There, at one mean-value k-point, away from Γ, VASP relaxed 22 defect structures with PBEsol, and then, with r²SCAN, the best at each charge that the defect held. A relaxation stops, often at its first step in the second functional, once it is predicted to gain under 4 meV more in the first or 8 meV in the second, and that gain is counted. One that runs out of steps may have up to 50 meV left. The size correction (after Kumagai and Oba) uses a static permittivity of 16.3 to 16.6 by axis.", "VASP then ran HSE06 on four of the defect's structures and on the perfect cell, with the atoms held. Those are the states that were stable in r²SCAN or might become so, with any other spin that lay lowest in PBEsol but that neither of the two could hold, and the hybrid hasn't tested any other charge. The valence-band top is the perfect cell's highest level, moved by r²SCAN's step from its k-point to the true top, and the gap of 2.0 eV is HSE06's by our DFT code. The 4f electrons of Dy are held in the core, so any band edge, level or trapping that they would bring is left out.", "Only the nearest neighbours are listed, so longer bonds may be left out.", "The remaining notes are on the crystal's structure and ground state.", "Dy is calculated as trivalent, with its 4f electrons held in the core, so their moment and levels are left out. Its PAW file is pslibrary's, regenerated with an added f projector that was set by agreement with VASP.", "r²SCAN puts Cu's and Ag's filled d levels too high, so such a compound's gap is typically 0.6 to 1.1 eV too narrow, and can close."], "caution": "Some of these results are doubtful; see the notes after them.", "structure": {"cell": {"a": 10.234, "c": 6.168}, "sites": [["Dy", "6c", 0.1411, 0.3574, 0], ["Cu", "2a", 0, 0, 0.4271], ["Ge", "2b", "1/3", "2/3", 0.5832], ["Se", "2b", "1/3", "2/3", 0.2031], ["Se", "6c", 0.0931, 0.5719, 0.746], ["Se", "6c", 0.107, 0.262, 0.4485]], "relaxed_in": "r²SCAN", "starting_structure": "a measured one from the Crystallography Open Database"}, "values": {"host_band_gap_eV": 2.04, "stable_charges": [0, -1, -2], "further_charges_may_be_stable": true, "transition_levels": [{"charges": "0/-1", "above_valence_band_eV": 0.11, "below_conduction_band_eV": 1.92}, {"charges": "-1/-2", "above_valence_band_eV": 0.95, "below_conduction_band_eV": 1.09}]}, "ground_state": {"method": "r²SCAN", "program": "our DFT code", "energy_above_hull_meV_per_atom": 7, "magnetic_order_without_4f_moments": "none"}, "notes_on_the_results": {"notes": ["As the Fermi level rises through the gap, the defect's charge goes from 0 to −1, then −2. (0/−1) lies 0.11 eV above the valence-band top and 1.92 eV below the conduction-band bottom. (−1/−2) lies 0.95 eV above the valence-band top and 1.09 eV below the conduction-band bottom. No positive state was found to be stable in the gap.", "Counting from the valence-band top, the study from r²SCAN's energies, in the same gap, has (0/−1) unsettled at 0.33 eV; (−1/−2) at 1.11 eV. That study's energy at a charge of −1 isn't plain r²SCAN's, whose self-interaction tends to spread a carrier. The trapped hole's energy is taken from its orbital, as calculated in the same structure without that carrier.", "At a charge of −2, it has 4 Se at 2.38 to 3.02 Å and 1 Cu at 2.41 Å, where Dy had 7 Se at 2.84 to 3.21 Å and 1 Cu at 3.22 Å (of which 4 Se are now 3.48 to 4.54 Å away), and lies 1.6 Å off the site. At a charge of −1, with one unpaired electron and 45% of the atoms' spin on one Cu, it has 5 Se at 2.52 to 2.77 Å, where Dy had 7 Se at 2.84 to 3.21 Å and 1 Cu at 3.22 Å (of which 1 Cu is now 3.72 Å away and 3 Se are now 3.94 to 4.19 Å away), and lies 1.4 Å off the site. At a charge of 0, it has 5 Se at 2.49 to 2.78 Å and 1 Cu at 2.95 Å, where Dy had 7 Se at 2.84 to 3.21 Å and 1 Cu at 3.22 Å (of which 3 Se are now 3.88 to 4.07 Å away), and lies 1.1 Å off the site.", "With self-interaction taken out, the study in r²SCAN traps a hole 1.11 eV from the valence-band top, at a charge of −1. Methods can differ by half an eV or more on such a carrier, even on one structure.", "Where Cu has a partly filled d or f shell, its levels are less sure, since its structures and spins come from semilocal functionals, and a hybrid too can misplace such a shell. No run was made at a positive charge, since the search stops where PBEsol shows no level of the defect's own for more holes, so such a state isn't ruled out."]}, "run_times": {"this_property": ["Our DFT code, r²SCAN single point (24 atoms, 36 k-points): 47 s on 4 vCPUs (AMD EPYC).", "Our DFT code, HSE06 single point with band energies (24 atoms, 45 k-points, bands at 2 k-points): 5.0 min on 32 vCPUs (AMD EPYC).", "Our DFT code, r²SCAN single point with band energies (24 atoms, 45 k-points, bands at 4 k-points): 56 s on 4 vCPUs (AMD EPYC).", "Our DFT code, r²SCAN DFPT Γ-point phonons, permittivity and Born charges with their ground state (24 atoms, 45 k-points, 288-point k-mesh for the field's response in a reduced basis): 59 min on 16 vCPUs (AMD EPYC).", "pydefect, finite-size charge corrections, 34 runs: 2 to 4 s each on 4 vCPUs, summing to 94 s.", "Its runs, timed or not, include those on the perfect crystal, and the semilocal search for the defect's structures."]}}